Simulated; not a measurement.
{"formula": "Sn3MoF9", "space_group": "Cc", "property": "Mössbauer parameters", "of": {"nucleus": "119Sn"}, "method": {"name": "r²SCAN", "program": "dft", "known_error": "In our tests its isomer shifts missed 27 measured ones by 0.12 mm/s on average, and its splittings were typically a quarter off, and too large for tin(II)."}, "notes": ["The parameters are for atoms at rest. Velocities are for the γ ray of 23.87 keV. They are calculated without the U, on the structure and in the magnetic order that r²SCAN+U gave. The splitting has the sign of eQVzz, for the excited level's tabulated quadrupole moment Q of −132 mb (Stone, IAEA, INDC(NDS)-0833, 2021). A site's number counts its element's sites in the structure's order.", "The hyperfine field rests on the calculated magnetic order, leaves out its orbital and dipolar parts, and isn't given as a value. At Sb in Pd₂MnSb it was 15% too large (Phys. Rev. C 13, OSTI 7362589).", "The isomer shift is against CaSnO₃ or SnO₂, from the density at the nucleus by a straight line that is fitted to the measured shifts of 27 sites. How well it ranks similar crystals hasn't been tested.", "Spin–orbit coupling is left out, which can move the gradients at and beside Sn. In our tests it moved some heavy elements' by next to nothing, and Bi's in Bi₂Se₃ by over half.", "The gradients are those of the magnetic state, whose order, uneven filling of the orbitals or slight distortion can give a site a gradient or an asymmetry that the structure's symmetry forbids.", "The remaining notes are on the crystal's structure and ground state.", "The gap in r²SCAN+U may be too narrow, but a U on Mo or W can also open a gap in a crystal that is really a metal.", "r²SCAN+U can choose the wrong magnetic order, or give one to a crystal that really has none."], "caution": "The crystal's structure or ground state is in some doubt; see the notes after the results.", "structure": {"cell": {"a": 11.619, "b": 7.524, "c": 12.498, "beta": 108.96}, "sites": [["Sn", "4a", 0, 0.2072, 0], ["Sn", "4a", 0.132, 0.1318, 0.3252], ["Sn", "4a", 0.4921, 0.1912, 1.0405], ["Mo", "4a", 0.3102, 0.5482, 0.678], ["F", "4a", 0.0386, 0.2693, 0.1743], ["F", "4a", 0.2006, 0.2767, 0.0618], ["F", "4a", 0.0737, 0.0518, 0.5492], ["F", "4a", 0.1605, 0.379, 0.6569], ["F", "4a", 0.2696, 0.3208, 0.3062], ["F", "4a", 0.3558, 0.4286, 0.548], ["F", "4a", 0.4617, 0.2962, 0.1964], ["F", "4a", 0.6008, 0.1644, 0.9224], ["F", "4a", 0.4302, 0.3994, 0.8066]], "relaxed_in": "r²SCAN+U (U = 2.7 eV on Mo)", "starting_structure": "a calculated one from the Alexandria database"}, "values": {"sites": {"Sn1": {"isomer_shift_mm_per_s": 3.53, "quadrupole_splitting_mm_per_s": 1.51, "Vzz_1e21_V_per_m2": -17.9, "asymmetry": 0.31, "Vzz_axis": "at 45° to its shortest bond (to F)", "contact_hyperfine_field_T": null}, "Sn2": {"isomer_shift_mm_per_s": 3.33, "quadrupole_splitting_mm_per_s": 1.8, "Vzz_1e21_V_per_m2": -21.6, "asymmetry": 0.1, "Vzz_axis": "at 40° to its shortest bond (to F)", "contact_hyperfine_field_T": null}, "Sn3": {"isomer_shift_mm_per_s": 3.41, "quadrupole_splitting_mm_per_s": 1.57, "Vzz_1e21_V_per_m2": -18.4, "asymmetry": 0.4, "Vzz_axis": "at 43° to its shortest bond (to F)", "contact_hyperfine_field_T": null}}, "mean_isomer_shift_mm_per_s": 3.42}, "ground_state": {"method": "r²SCAN+U", "program": "dft", "energy_above_hull_meV_per_atom": 38, "magnetic_order": "ferromagnetic", "kind_of_order_is_decided_in_this_method": false}, "notes_on_the_results": {"notes": ["At Sn1 the calculation gives a contact hyperfine field of −1.8 T, counted as positive along the crystal's net spin moment.", "At Sn2 the calculation gives a contact hyperfine field of −0.6 T, counted as positive along the crystal's net spin moment.", "At Sn3 the calculation gives a contact hyperfine field of −0.8 T, counted as positive along the crystal's net spin moment.", "By Löwdin's projections, Sn1's valence shell holds 1.76 s and 1.11 p electrons, of which the p orbital along the axis of Vzz holds 0.50 electrons, and the two across it 0.31 each on average; Sn2's valence shell holds 1.75 s and 1.12 p electrons, of which the p orbital along the axis of Vzz holds 0.52 electrons, and the two across it 0.30 each on average; Sn3's valence shell holds 1.75 s and 1.10 p electrons, of which the p orbital along the axis of Vzz holds 0.50 electrons, and the two across it 0.30 each on average. These counts move charge from anions to cations, so they compare only between sites with like neighbours, and to about 0.03 electron. In our tests such counts followed large changes of a gradient, but not always those of about 10%. In a few test crystals an s electron was worth about +3.6 mm/s of shift, and a p electron −0.4.", "The remaining notes are on the crystal's structure and ground state.", "The crystal's relaxation moved far from the starting structure.", "The magnetic order is undecided, since the lowest states are too close to rank with confidence."]}, "run_times": {"this_property": ["r²SCAN single point, 2 runs (26 atoms, spin-polarised): 15 s (24 k-points) and 32 s (72 k-points) on 16 vCPUs (AMD EPYC).", "r²SCAN single point with electric field gradients (26 atoms, 72 k-points, spin-polarised): 63 s on 16 vCPUs (AMD EPYC).", "r²SCAN single point (26 atoms, 72 k-points, spin-polarised): 75 s on 16 vCPUs (AMD EPYC).", "Together these used 49 vCPU-minutes."]}}